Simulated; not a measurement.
{"formula": "Sc2HfZrO", "space_group": "P4/mmm", "property": "orbital make-up of the electronic states", "method": {"name": "r²SCAN, with Löwdin's projections of the states", "program": "our DFT code", "known_error": "In our tests on 61 crystals, our DFT code and VASP agreed within 0.05 eV on a centre and 1 point on a share nine times in ten, but another choice of orbitals often changes a share by 10 to 60% of itself, and typically moves a centre by 0.1 eV, or by 0.3 for an early metal's d and 0.7 for a metal's p."}, "notes": ["Our DFT code projects the states on free atoms' orbitals, made orthogonal by Löwdin's method, and our own script averages over energy, so counts and shares are approximate.", "A shell's centre is the mean energy of the middle 80% of its filled states, over all its element's atoms, and its marks are the means around their 10% and 90% points. Its count includes its share of the bonds, so a formally empty shell has one too.", "What a shell has below the lowest energy that is counted, as in the 2s bands of N, O and F, is left out, so its count can be short.", "Energies are from the Fermi level, and states are counted down to −12 eV. A shell may have gaps between its marks, so its centre is a mean and needn't be a level. Weight in a distant band can pull a mark far out, and the centre too.", "Densities of states are of both spins, and are converged to about 5%, except beside narrow peaks and in dips. Those at the Fermi level are averaged over about 0.1 eV, so beside a steep edge they take in its tail.", "The rest of the states lies in shells that aren't named, such as most elements' outer s, or in no orbital, as between the atoms. Most metals' empty p shells aren't projected on, so their neighbours' counts and shares take in part of that weight.", "The d shell of Sc is wide enough to take in part of the neighbours' states, so its weight in the filled states and at the Fermi level can be too high.", "These states are calculated without spin–orbit coupling, which would split Hf 5d."], "caution": "The crystal's structure or ground state is in some doubt; see the notes after the results.", "structure": {"cell": {"a": 4.399, "c": 4.735}, "sites": [["Sc", "2e", 0, 0.5, 0.5], ["Hf", "1a", 0, 0, 0], ["Zr", "1c", 0.5, 0.5, 0], ["O", "1d", 0.5, 0.5, 0.5]], "relaxed_in": "r²SCAN", "starting_structure": "a calculated one from the Alexandria database"}, "values": {"filled_shells": {"Sc 3d": {"electrons_per_atom": 1.8, "centre_eV": -1.58, "lower_mark_eV": -5.8, "upper_mark_eV": -0.2}, "Hf 5d": {"electrons_per_atom": 3.0, "centre_eV": -1.02, "lower_mark_eV": -2.1, "upper_mark_eV": -0.2}, "Zr 4d": {"electrons_per_atom": 3.2, "centre_eV": -1.31, "lower_mark_eV": -4.6, "upper_mark_eV": -0.3}, "O 2p": {"electrons_per_atom": 4.9, "centre_eV": -6.27, "lower_mark_eV": -6.9, "upper_mark_eV": -5.3}}, "states_at_the_fermi_level_per_eV_per_atom": 0.82, "mean_states_per_eV_per_atom_in_ranges_from_the_fermi_level": {"−1.5 to 0 eV": 0.98, "−0.3 to 0 eV": 0.94, "0 to 0.3 eV": 0.86, "0 to 1.5 eV": 0.74}, "shares_at_the_fermi_level_percent": {"Hf 5d": 36, "Sc 3d": 29, "Zr 4d": 21, "O 2p": 1, "the rest": 14}, "states_at_the_fermi_level_per_eV_per_atom_of_its_element": {"Sc 3d": 0.59, "Hf 5d": 1.48, "Zr 4d": 0.85, "O 2p": 0.021}}, "ground_state": {"method": "r²SCAN", "program": "our DFT code", "energy_above_hull_meV_per_atom": 102, "magnetic_order": "antiferromagnetic"}, "notes_on_the_results": {"notes": ["Within 1.5 eV of the Fermi level the density of states, per eV and atom and averaged over about 0.1 eV, is highest (1.11) at −0.65 eV. It stays above half of that from −1.83 to +0.68 eV, which reaches beyond those 1.5 eV. Within 1.5 eV of the Fermi level it is lowest (0.55) at +0.70 eV.", "The remaining notes are on the crystal's structure and ground state.", "DFT often gives a metal weak moments that the real one lacks, so this one's may not be real."]}, "run_times": {"this_property": ["Our DFT code, r²SCAN single point with density of states (10 atoms, 256 k-points, 1,575-point k-mesh for the density of states, spin-polarised): 16 s on 16 vCPUs (AMD EPYC)."]}}